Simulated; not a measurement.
{"formula": "SrBi2Nb2O9", "space_group": "Cmc2_1", "property": "an insulator's gap by self-consistent GW, the same whatever the starting functional", "method": {"name": "QSGW, starting from the crystal as relaxed in r²SCAN", "program": "VASP 6.6.1; our DFT code", "as_run": ["QSGW, by VASP on top of our DFT code's G₀W₀, on the structure that r²SCAN relaxed in our DFT code, without spin–orbit coupling or phonons. Starting from HSE06, the levels and orbitals are iterated in both G and the screening."], "by_quantity": ["band gap, least direct gap: QSGW"], "in_general": "Quasiparticle self-consistent GW iterates the levels and orbitals until they reproduce themselves, so it doesn't depend on the starting functional. Its screening lacks the attraction between electrons and holes and is too weak, so its gaps were 0.55 eV wider than measured ones on average over 154 crystals (Großmann and colleagues, 2025). Spin–orbit coupling and phonons, which both narrow gaps, are left out. Our DFT code calculates the first step and VASP the further cycles. Our own scripts extrapolate the first step in plane waves and k-points, add the cycles' change, corrected for their coarse mesh, and interpolate onto denser bands."}, "notes": ["QSGW, by VASP on top of our DFT code's G₀W₀, on the structure that r²SCAN relaxed in our DFT code, without spin–orbit coupling or phonons. Starting from HSE06, the levels and orbitals are iterated in both G and the screening."], "values": {"band_gap_by_QSGW_in_eV": 4.81, "least_direct_gap_by_QSGW_in_eV": 4.82}, "structure": {"cell": {"a": 24.981, "b": 5.573, "c": 5.591}, "sites": [["Sr", "4a", 0, 0.25, 0], ["Bi", "8b", 0.1998, 0.2188, 0.078], ["Nb", "8b", 0.0835, 0.2504, 0.4966], ["O", "4a", 0, 0.297, 0.4636], ["O", "8b", 0.0675, 0.0188, 0.7378], ["O", "8b", 0.0847, 0.4754, 0.1987], ["O", "8b", 0.1567, 0.1833, 0.4613], ["O", "8b", 0.2501, 0.479, 0.2829]], "relaxed_in": "r²SCAN", "starting_structure": "a calculated one from the Materials Project"}, "notes_on_the_results": {"notes": ["Band gap by QSGW: 4.81 eV, direct, at the zone-boundary point k = (1, 0, 0). Other k-points, in another valley or along a flat band, lie so near an edge in energy that whether the gap is direct is too close to tell. Taken at face value, the conduction band is about as high at Γ as at the zone-boundary point k = (1, 0, 0). Here k is in the reciprocal axes of the conventional cell.", "Between the two edge states HSE06 gives a gap of 3.61 eV, one step of GW from it gives 4.24 and QSGW gives 4.81.", "Spin–orbit coupling changes r²SCAN's gap by under 0.02 eV, which isn't included."], "on_the_method": {"caveats": ["The numerical error is about ±0.20 eV, its largest part from the wide broadening with which the cycles were run."], "uncertainty_of_the_calculation": {"band gap": "0.2 eV"}}}, "run_times": {"this_calculation": ["Our DFT code, G₀W₀@HSE06 quasiparticle energies with their ground state (28 atoms, 9 k-points, 1,004 bands, 100 eV screening cutoff): 86 s on 16 vCPUs (Intel Xeon).", "Our DFT code, G₀W₀@HSE06 quasiparticle energies with their ground state (28 atoms, 20 k-points, 1,004 bands, 100 eV screening cutoff): 2.8 min on 60 vCPUs (AMD EPYC).", "Our DFT code, G₀W₀@r²SCAN quasiparticle energies with their ground state, 2 runs (28 atoms, 4 k-points): 27 s (1,004 bands, 100 eV screening cutoff) and 54 s (1,087 bands, 105 eV screening cutoff) on 4 vCPUs (AMD EPYC).", "Our DFT code, G₀W₀@r²SCAN quasiparticle energies with their ground state (28 atoms, 4 k-points, 2,009 bands, 165 eV screening cutoff): 53 s on 16 vCPUs (AMD EPYC).", "Our DFT code, G₀W₀@r²SCAN quasiparticle energies with their ground state (28 atoms, 4 k-points, 3,840 bands, 260 eV screening cutoff): 3.0 min on 60 vCPUs (AMD EPYC).", "Our DFT code, r²SCAN single point with band energies, 3 runs (28 atoms, 36 k-points): from 16 s to 21 s (both of those: bands at 1 k-point) on 4 vCPUs, summing to 54 s.", "Our DFT code, r²SCAN+SOC single point with band energies (28 atoms, 36 k-points, with a search for the band edges over many further k-points): 57 s on 16 vCPUs (Intel Xeon)."]}}